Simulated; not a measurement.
{"formula": "BaIn3Sn2", "space_group": "C2/m", "property": "orbital make-up of the electronic states", "method": {"name": "r²SCAN, with Löwdin's projections of the states", "program": "our DFT code", "known_error": "In our tests on 61 crystals, our DFT code and VASP agreed within 0.05 eV on a centre and 1 point on a share nine times in ten, but another choice of orbitals often changes a share by 10 to 60% of itself, and typically moves a centre by 0.1 eV, or by 0.3 for an early metal's d and 0.7 for a metal's p."}, "notes": ["Our DFT code projects the states on free atoms' orbitals, made orthogonal by Löwdin's method, and our own script averages over energy, so counts and shares are approximate.", "A shell's centre is the mean energy of the middle 80% of its filled states, over all its element's atoms, and its marks are the means around their 10% and 90% points. Its count includes its share of the bonds, so a formally empty shell has one too.", "Energies are from the Fermi level, and states are counted down to −17 eV. A shell may have gaps between its marks, so its centre is a mean and needn't be a level. Weight in a distant band can pull a mark far out, and the centre too.", "Densities of states are of both spins, and are converged to about 5%, except beside narrow peaks and in dips. Those at the Fermi level are averaged over about 0.1 eV, so beside a steep edge they take in its tail.", "The rest of the states lies in shells that aren't named, such as most elements' outer s, or in no orbital, as between the atoms. Most metals' empty p shells aren't projected on, so their neighbours' counts and shares take in part of that weight.", "The empty d shell of Ba is projected on for the shares, and not for the counts.", "The d shell of Ba is wide enough to take in part of the neighbours' states, so its weight at the Fermi level can be too high.", "These states are calculated without spin–orbit coupling, which would split Ba 5p, In 5p and Sn 5p.", "The remaining notes are on the crystal's structure and ground state.", "r²SCAN puts grey tin, the reference for Sn, about 0.1 eV per atom too far below white tin, the metal (against the real difference in Mehl et al., arXiv:2010.07168). So a metal's formation energy can be about 0.1 eV too high for each Sn atom, as our fit to measured intermetallics also finds, with a wide scatter. That changes its energy above the hull only where elemental Sn is a competing phase."], "structure": {"cell": {"a": 17.219, "b": 5.348, "c": 9.508, "beta": 121.42}, "sites": [["Ba", "4i", 0.1537, 0, 0.2214], ["In", "4i", 0.0417, 0, 0.7279], ["In", "4i", 0.2734, 0, 0.9768], ["In", "4i", 0.415, 0, 0.5054], ["Sn", "4i", 0.1698, 0, 0.6095], ["Sn", "4i", 0.472, 0, 0.1213]], "relaxed_in": "r²SCAN", "starting_structure": "a calculated one from the Alexandria database"}, "values": {"filled_shells": {"Ba 5p": {"electrons_per_atom": 6.0, "centre_eV": -14.33, "lower_mark_eV": -14.4, "upper_mark_eV": -14.2}, "In 5s": {"electrons_per_atom": 1.3, "centre_eV": -5.28, "lower_mark_eV": -8.9, "upper_mark_eV": -1.6}, "In 5p": {"electrons_per_atom": 1.9, "centre_eV": -3.38, "lower_mark_eV": -8.5, "upper_mark_eV": -0.8}, "Sn 5s": {"electrons_per_atom": 1.4, "centre_eV": -7.38, "lower_mark_eV": -9.4, "upper_mark_eV": -3.4}, "Sn 5p": {"electrons_per_atom": 3.0, "centre_eV": -2.68, "lower_mark_eV": -6.4, "upper_mark_eV": -0.8}}, "states_at_the_fermi_level_per_eV_per_atom": 0.33, "mean_states_per_eV_per_atom_in_ranges_from_the_fermi_level": {"−1.5 to 0 eV": 0.42, "−0.3 to 0 eV": 0.31, "0 to 0.3 eV": 0.42, "0 to 1.5 eV": 0.45}, "shares_at_the_fermi_level_percent": {"In 5p": 33, "Sn 5p": 26, "Ba 5d": 16, "In 5s": 15, "Sn 5s": 6, "the rest": 5}, "states_at_the_fermi_level_per_eV_per_atom_of_its_element": {"Ba 5d": 0.31, "In 5s": 0.099, "In 5p": 0.22, "Sn 5s": 0.06, "Sn 5p": 0.26}}, "ground_state": {"method": "r²SCAN", "program": "our DFT code", "energy_above_hull_meV_per_atom": 32, "magnetic_order": "none"}, "notes_on_the_results": {"notes": ["Within 1.5 eV of the Fermi level the density of states, per eV and atom and averaged over about 0.1 eV, is highest (0.65) at −1.45 eV. It stays above half of that from −2.68 to −0.68 eV, which reaches beyond those 1.5 eV. Within 1.5 eV of the Fermi level it is lowest (0.21) at −0.45 eV."]}, "run_times": {"this_property": ["Our DFT code, r²SCAN single point with density of states, 2 runs (12 atoms, 8×8×8 k-mesh, 14×14×14 k-mesh for the density of states): 2.8 to 2.9 min each on 16 vCPUs (AMD EPYC).", "Of these, the runs added for the analysis of the shells (methods run: r²SCAN) used 45 vCPU-minutes.", "Of these, the runs added for the analysis of the Fermi level (methods run: r²SCAN) used 47 vCPU-minutes.", "A calculation may also rest on runs that weren't added for it."]}}